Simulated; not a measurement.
{"formula": "Tl4GeS4", "space_group": "Cc", "property": "Seebeck coefficient against doping and temperature", "of": {"carriers": "holes"}, "method": {"name": "Boltzmann equation at a constant relaxation time, on HSE06's bands with spin–orbit coupling, as our own script fitted them to its levels and r²SCAN's", "program": "The DFT code and BoltzTraP2 26.3.1", "known_error": "In our only tests with gaps over 1 eV in r²SCAN, on three oxides and TiCoSb, whose gaps reach 2.2 eV, it fell short of all 14 measured coefficients, typically by a third. Our checks add no k-points between the lines that a note describes, so a value can occasionally be off by several times what they show, above all where many bands cross near an edge, as in a supercell."}, "notes": ["Each mass is that of one parabolic band with as many holes and the same conductivity or Seebeck coefficient.", "The values without an axis are for grains of all orientations side by side. In so low a symmetry the axes are the conductivity's principal ones, which are found anew at each doping and temperature.", "While one sign of carrier conducts, the coefficient depends on how the relaxation time changes with energy, and not on its length. The second set of values has scattering in proportion to the density of states, which in doped crystals missed measurements by more, nearly always falling short, and sometimes had the wrong sign.", "The highest power factor is sought among the dopings of 10¹⁷ to 10²¹ per cm³ that give the coefficient the carriers' own sign, and leave the Fermi level within 0.5 eV of the gap.", "Doping only moves the Fermi level in the static crystal's bands, which is crude at 10²¹ per cm³. Phonon drag and polarons are left out, and whether the crystal can be so doped or so heated isn't calculated.", "The remaining notes are on the crystal's structure and ground state.", "The gap in r²SCAN+rVV10 is typically 20 to 30% too narrow, by our tests.", "With spin–orbit coupling a gap in r²SCAN+rVV10 is usually too narrow, so it needn't be nearer the real one than the gap without."], "structure": {"cell": {"a": 12.585, "b": 11.177, "c": 7.548, "beta": 112.21}, "sites": [["Tl", "4a", 0, 0.007, 0], ["Tl", "4a", 0.0919, 0.2939, 0.9849], ["Tl", "4a", 0.1627, 0.3714, 0.5048], ["Tl", "4a", 0.2978, 0.1136, 0.4102], ["Ge", "4a", 0.3719, 0.2121, 0.9559], ["S", "4a", 0.2009, 0.1444, 0.7662], ["S", "4a", 0.3459, 0.3602, 0.1311], ["S", "4a", 0.4582, 0.2812, 0.7704], ["S", "4a", 0.4701, 0.0606, 0.1367]], "relaxed_in": "r²SCAN+rVV10", "starting_structure": "a measured one from the Crystallography Open Database"}, "values": {"net_doping_per_cm3": [1e+18, 1e+19, 1e+20, 1e+21], "seebeck_coefficient_microvolt_per_K": {"300 K": [672, 474, 275, 75], "600 K": [716, 517, 318, 114], "900 K": [741, 542, 343, 141]}, "seebeck_coefficient_with_scattering_by_density_of_states_microvolt_per_K": {"300 K": [680, 482, 284, 83], "600 K": [722, 523, 324, 116], "900 K": [739, 541, 341, 134]}, "seebeck_coefficient_by_axis_microvolt_per_K": {"best conducting": {"300 K": [671, 473, 273, 70], "600 K": [710, 511, 312, 105], "900 K": [730, 532, 332, 127]}, "second": {"300 K": [676, 477, 278, 81], "600 K": [722, 524, 324, 122], "900 K": [747, 549, 350, 148]}, "third": {"300 K": [675, 477, 279, 90], "600 K": [738, 540, 342, 148], "900 K": [778, 580, 382, 186]}}, "conductivity_over_relaxation_time_1e18_per_ohm_m_s": {"300 K": [0.013, 0.13, 1.3, 12], "600 K": [0.011, 0.11, 1.1, 10], "900 K": [0.01, 0.1, 1.0, 9.0]}, "conductivity_over_relaxation_time_by_axis_1e18_per_ohm_m_s": {"best conducting": {"300 K": [0.026, 0.26, 2.6, 23], "600 K": [0.023, 0.23, 2.2, 20], "900 K": [0.019, 0.19, 1.9, 17]}, "second": {"300 K": [0.0079, 0.079, 0.78, 7.4], "600 K": [0.0073, 0.073, 0.73, 6.9], "900 K": [0.0067, 0.067, 0.66, 6.2]}, "third": {"300 K": [0.0042, 0.042, 0.41, 4.0], "600 K": [0.0041, 0.041, 0.41, 4.1], "900 K": [0.0042, 0.042, 0.42, 4.3]}}, "fermi_level_below_the_valence_band_top_eV": {"300 K": [-0.15, -0.09, -0.03, 0.07], "600 K": [-0.34, -0.22, -0.1, 0.06], "900 K": [-0.54, -0.36, -0.18, 0.04]}, "conductivity_mass_in_electron_masses": {"300 K": [2.2, 2.2, 2.2, 2.4], "600 K": [2.5, 2.5, 2.5, 2.7], "900 K": [2.8, 2.8, 2.8, 3.1]}, "seebeck_mass_in_electron_masses": {"300 K": [4.0, 4.0, 3.9, 2.6], "600 K": [2.8, 2.8, 2.7, 2.1], "900 K": [2.3, 2.3, 2.2, 1.9]}, "highest_power_factor_over_relaxation_time_1e10_W_per_m_K2_s": {"300 K": 12, "600 K": 17, "900 K": 20}, "doping_at_that_power_factor_per_cm3": {"300 K": 3e+20, "600 K": 4e+20, "900 K": 6e+20}, "seebeck_coefficient_at_that_power_factor_microvolt_per_K": {"300 K": 178, "600 K": 187, "900 K": 189}, "gap_of_these_bands_eV": 2.11}, "ground_state": {"method": "r²SCAN+rVV10", "program": "dft", "energy_above_hull_meV_per_atom": 0, "magnetic_order": "none"}, "notes_on_the_results": {"notes": ["The bands are r²SCAN's, corrected by a fit to HSE06's own levels at 36 k-points. Near the edges the fit misses a point that is left out of it by about 6 meV, on average.", "The bands have a gap of 2.11 eV, against a gap of 1.77 eV in r²SCAN with spin–orbit coupling.", "Within 0.3 eV of their top, the valence bands have maxima at the zone-boundary point k = (0.5, 0.5, 0) (one valley, in one spin–orbit branch), at the zone-boundary point k = (0.5, 0.5, 0) (2 valleys, in one spin–orbit branch), at the zone-boundary point k = (0, 0, 0.5) (one valley, 0.12 eV lower) and at Γ (one valley, 0.24 eV lower). Here k is in the reciprocal axes of the conventional cell. Valleys with a barrier of under 15 meV between them count as one. Where the coupling parts the spins, a valley that is named for a point may lie beside it. Where two bands cross, the interpolation can make the crossing look like a valley.", "The sums count the calculated bands' states within 1.2 eV of the band edges, with BoltzTraP2's limit on the Fermi function's argument (fd._FD_XMAX) set to 60. For the second set, our script finds the mean squared velocity at each energy in bins of 0.005 meV, on up to eight randomly shifted k-meshes.", "BoltzTraP2 interpolated the bands from 1,046 k-points that symmetry leaves distinct, and misses further points near the edges by about 2 meV. The crystal's lattice planes lie up to 8.1 Å apart, so each k-point near a band edge was put on a line of 16 across the zone, at right angles to those planes. As a check, the sums were repeated with lines of half as many, with other random shifts. That changes the given tables of Seebeck coefficients and conductivities by 1% or less, with a coefficient's size taken as at least 86 μV/K and at most 500."]}, "run_times": {"this_property": ["r²SCAN single point (18 atoms, 24 k-points): 16 s on 4 vCPUs (AMD EPYC).", "r²SCAN single point (18 atoms, 80 k-points): 13 s on 16 vCPUs (AMD EPYC).", "r²SCAN single point with band energies, 3 runs (18 atoms, 24 k-points): from 12 s (bands at 30 k-points) to 21 s (bands at 64 k-points) on 16 vCPUs (AMD EPYC), summing to 53 s.", "r²SCAN single point with band energies (18 atoms, 24 k-points, bands at 15 k-points): 36 s on 4 vCPUs (AMD EPYC).", "r²SCAN+SOC single point with band energies, 10 runs (18 atoms, 24 k-points): from 43 s (bands at 6 k-points) to 3.0 min (bands at 63 k-points) on 16 vCPUs (Intel Xeon), summing to 20 min.", "Gaussian-process model of a hybrid's correction to the bands, 3 runs: 3 to 4 s each on 4 vCPUs (Intel Xeon), summing to 11 s.", "HSE06+SOC single point with band energies, 4 runs (18 atoms, 12 k-points, light settings): from 4.9 min (bands at 6 k-points) to 8.1 min (bands at 9 k-points) on 32 vCPUs (Intel Xeon), summing to 26 min.", "r²SCAN+SOC single point with band energies, 9 runs (18 atoms, 24 k-points): from 2.4 min to 8.1 min (both of those: bands at 79 k-points) on 16 vCPUs (Intel Xeon), summing to 35 min.", "BoltzTraP2, band interpolation and Boltzmann transport, 2 runs (18 atoms, 28 bands): 25 s (865 irreducible k-points) and 33 s (1,046 irreducible k-points) on 4 vCPUs (AMD EPYC).", "BoltzTraP2, band interpolation and search for valleys (18 atoms, 28 bands, 338 irreducible k-points): 4 s on 4 vCPUs (AMD EPYC).", "Together these used 29 vCPU-hours."]}}